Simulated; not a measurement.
{"series": "Core levels after adsorption of InMe3 on hydroxylated amorphous oxides", "what_changes": "the oxide", "about": "These values are gathered from the members' own records, and the series may have further members that aren't given here. A pair of members is compared in the methods that have both. The methods disagree on it if two put it in opposite orders, each by more than any stated margin, and it's otherwise too close to tell if one is within that margin. Signs are counted likewise. A percentage is null where the mean size is within the margin. Agreement between methods doesn't show that they're right.", "quantities": [{"quantity": "In 3d5/2 binding energy from the clean face's vacuum level, in eV", "methods_and_checks": ["Plane-wave PAW DFT in VASP 6.6.1, as the difference of total energies with and without a core hole, corrected on a surface for the hole's periodic images. Each functional takes the same structure, which r²SCAN+rVV10 in our DFT code relaxed, mostly from a learned potential's proposal. Each element's binding energies are tied to one measured line, so the functionals' agreement on their size shows little, and it's their changes between members that test them. The runs have a frozen core, and on our test molecules r²SCAN's 2p shifts of Al, Si, P and S were on average 6 to 7% larger than all-electron PySCF's, by up to 0.6 eV, and some metals' were off by as large a share or more. A small shift whose initial- and final-state parts nearly cancel can be off by a larger one. A member with unlike atoms of an element gives the sort that its note names. Unless the quantity names an element, that atom can be of another element from one member to the next, as the one that binds comes first. Outside metals each face has its own zero, its vacuum level, so a change of binding energy between faces includes that of their potentials, and spectra wouldn't show it as it stands. Members can differ in their site and coverage, and their own records have the known errors."], "members": [{"member": "amorphous Al₂O₃ with 7.2 OH per nm²", "note": "3d5/2 of In in InMe3, bonded to 3 C, and to O of the surface; its sort is unchecked against measurements", "r²SCAN": 448.51, "HSE06": 448.49, "PBEsol": 448.46}, {"member": "amorphous SiO₂ with 4.1 OH per nm²", "note": "3d5/2 of In in InMe3, bonded to 3 C, and to O of the surface; its sort is unchecked against measurements", "r²SCAN": 449.68, "HSE06": 449.68, "PBEsol": 449.65}, {"member": "amorphous HfO₂ with 6.7 OH per nm²", "note": "3d5/2 of In in InMe3, bonded to 3 C, and to O of the surface; its sort is unchecked against measurements", "r²SCAN": 447.96, "HSE06": 447.97, "PBEsol": 447.94}], "agreement": {"margin": 0.1, "all methods": {"on_each_member's_sign": {"agree": 3, "disagree": 0}, "on_each_pair's_order": {"agree": 3, "disagree": 0}}, "HSE06 against r²SCAN": {"on_each_member's_sign": {"agree": 3, "disagree": 0}, "on_each_pair's_order": {"agree": 3, "disagree": 0}, "mean_difference": -0.00333, "mean_absolute_difference_as_percent_of_the_mean_size": 0.0, "mean_absolute_difference_in_changes_between_members_as_percent_of_their_mean_size": 1.7}, "PBEsol against r²SCAN": {"on_each_member's_sign": {"agree": 3, "disagree": 0}, "on_each_pair's_order": {"agree": 3, "disagree": 0}, "mean_difference": -0.0333, "mean_absolute_difference_as_percent_of_the_mean_size": 0.0, "mean_absolute_difference_in_changes_between_members_as_percent_of_their_mean_size": 1.7}}}, {"quantity": "shift from free InMe3's In bonded to 3 C, in eV", "methods_and_checks": ["Plane-wave PAW DFT in VASP 6.6.1, as the difference of total energies with and without a core hole, corrected on a surface for the hole's periodic images. Each functional takes the same structure, which r²SCAN+rVV10 in our DFT code relaxed, mostly from a learned potential's proposal. Each element's binding energies are tied to one measured line, so the functionals' agreement on their size shows little, and it's their changes between members that test them. The runs have a frozen core, and on our test molecules r²SCAN's 2p shifts of Al, Si, P and S were on average 6 to 7% larger than all-electron PySCF's, by up to 0.6 eV, and some metals' were off by as large a share or more. A small shift whose initial- and final-state parts nearly cancel can be off by a larger one. A member with unlike atoms of an element gives the sort that its note names. Unless the quantity names an element, that atom can be of another element from one member to the next, as the one that binds comes first. Outside metals each face has its own zero, its vacuum level, so a change of binding energy between faces includes that of their potentials, and spectra wouldn't show it as it stands. Members can differ in their site and coverage, and their own records have the known errors."], "members": [{"member": "amorphous Al₂O₃ with 7.2 OH per nm²", "note": "3d5/2 of In in InMe3, bonded to 3 C, and to O of the surface; counted from free InMe3's In bonded to 3 C; its sort is unchecked against measurements", "r²SCAN": -1.99, "HSE06": -2.0, "PBEsol": -2.04}, {"member": "amorphous SiO₂ with 4.1 OH per nm²", "note": "3d5/2 of In in InMe3, bonded to 3 C, and to O of the surface; counted from free InMe3's In bonded to 3 C; its sort is unchecked against measurements", "r²SCAN": -0.81, "HSE06": -0.81, "PBEsol": -0.86}, {"member": "amorphous HfO₂ with 6.7 OH per nm²", "note": "3d5/2 of In in InMe3, bonded to 3 C, and to O of the surface; counted from free InMe3's In bonded to 3 C; its sort is unchecked against measurements", "r²SCAN": -2.53, "HSE06": -2.52, "PBEsol": -2.56}], "agreement": {"margin": 0.1, "all methods": {"on_each_member's_sign": {"agree": 3, "disagree": 0}, "on_each_pair's_order": {"agree": 3, "disagree": 0}}, "HSE06 against r²SCAN": {"on_each_member's_sign": {"agree": 3, "disagree": 0}, "on_each_pair's_order": {"agree": 3, "disagree": 0}, "mean_difference": 0.0, "mean_absolute_difference_as_percent_of_the_mean_size": 0.4, "mean_absolute_difference_in_changes_between_members_as_percent_of_their_mean_size": 1.2}, "PBEsol against r²SCAN": {"on_each_member's_sign": {"agree": 3, "disagree": 0}, "on_each_pair's_order": {"agree": 3, "disagree": 0}, "mean_difference": -0.0433, "mean_absolute_difference_as_percent_of_the_mean_size": 2.4, "mean_absolute_difference_in_changes_between_members_as_percent_of_their_mean_size": 1.2}}}, {"quantity": "C 1s binding energy from the clean face's vacuum level, in eV", "methods_and_checks": ["Plane-wave PAW DFT in VASP 6.6.1, as the difference of total energies with and without a core hole, corrected on a surface for the hole's periodic images. Each functional takes the same structure, which r²SCAN+rVV10 in our DFT code relaxed, mostly from a learned potential's proposal. Each element's binding energies are tied to one measured line, so the functionals' agreement on their size shows little, and it's their changes between members that test them. The runs have a frozen core, and on our test molecules r²SCAN's 2p shifts of Al, Si, P and S were on average 6 to 7% larger than all-electron PySCF's, by up to 0.6 eV, and some metals' were off by as large a share or more. A small shift whose initial- and final-state parts nearly cancel can be off by a larger one. A member with unlike atoms of an element gives the sort that its note names. Unless the quantity names an element, that atom can be of another element from one member to the next, as the one that binds comes first. Outside metals each face has its own zero, its vacuum level, so a change of binding energy between faces includes that of their potentials, and spectra wouldn't show it as it stands. Members can differ in their site and coverage, and their own records have the known errors."], "members": [{"member": "amorphous Al₂O₃ with 7.2 OH per nm²", "note": "1s of C in InMe3, bonded to 3 H and In; its sort is unchecked against measurements", "r²SCAN": 287.92, "HSE06": 287.94, "PBEsol": 287.97}, {"member": "amorphous SiO₂ with 4.1 OH per nm²", "note": "1s of C in InMe3, bonded to 3 H and In; the mean of 1 at 288.65 and 2 at 289.01 in r²SCAN; its sort is unchecked against measurements", "r²SCAN": 288.89, "HSE06": 288.92, "PBEsol": 288.97}, {"member": "amorphous HfO₂ with 6.7 OH per nm²", "note": "1s of C in InMe3, bonded to 3 H and In; its sort is unchecked against measurements", "r²SCAN": 287.27, "HSE06": 287.31, "PBEsol": 287.36}], "agreement": {"margin": 0.1, "all methods": {"on_each_member's_sign": {"agree": 3, "disagree": 0}, "on_each_pair's_order": {"agree": 3, "disagree": 0}}, "HSE06 against r²SCAN": {"on_each_member's_sign": {"agree": 3, "disagree": 0}, "on_each_pair's_order": {"agree": 3, "disagree": 0}, "mean_difference": 0.03, "mean_absolute_difference_as_percent_of_the_mean_size": 0.0, "mean_absolute_difference_in_changes_between_members_as_percent_of_their_mean_size": 1.2}, "PBEsol against r²SCAN": {"on_each_member's_sign": {"agree": 3, "disagree": 0}, "on_each_pair's_order": {"agree": 3, "disagree": 0}, "mean_difference": 0.0733, "mean_absolute_difference_as_percent_of_the_mean_size": 0.0, "mean_absolute_difference_in_changes_between_members_as_percent_of_their_mean_size": 2.5}}}, {"quantity": "shift from free InMe3's C bonded to 3 H and In, in eV", "methods_and_checks": ["Plane-wave PAW DFT in VASP 6.6.1, as the difference of total energies with and without a core hole, corrected on a surface for the hole's periodic images. Each functional takes the same structure, which r²SCAN+rVV10 in our DFT code relaxed, mostly from a learned potential's proposal. Each element's binding energies are tied to one measured line, so the functionals' agreement on their size shows little, and it's their changes between members that test them. The runs have a frozen core, and on our test molecules r²SCAN's 2p shifts of Al, Si, P and S were on average 6 to 7% larger than all-electron PySCF's, by up to 0.6 eV, and some metals' were off by as large a share or more. A small shift whose initial- and final-state parts nearly cancel can be off by a larger one. A member with unlike atoms of an element gives the sort that its note names. Unless the quantity names an element, that atom can be of another element from one member to the next, as the one that binds comes first. Outside metals each face has its own zero, its vacuum level, so a change of binding energy between faces includes that of their potentials, and spectra wouldn't show it as it stands. Members can differ in their site and coverage, and their own records have the known errors."], "members": [{"member": "amorphous Al₂O₃ with 7.2 OH per nm²", "note": "1s of C in InMe3, bonded to 3 H and In; counted from free InMe3's C bonded to 3 H and In; its sort is unchecked against measurements", "r²SCAN": -1.43, "HSE06": -1.44, "PBEsol": -1.5}, {"member": "amorphous SiO₂ with 4.1 OH per nm²", "note": "1s of C in InMe3, bonded to 3 H and In; the mean of 1 at -0.70 and 2 at -0.34 in r²SCAN; counted from free InMe3's C bonded to 3 H and In; its sort is unchecked against measurements", "r²SCAN": -0.46, "HSE06": -0.46, "PBEsol": -0.5}, {"member": "amorphous HfO₂ with 6.7 OH per nm²", "note": "1s of C in InMe3, bonded to 3 H and In; counted from free InMe3's C bonded to 3 H and In; its sort is unchecked against measurements", "r²SCAN": -2.08, "HSE06": -2.07, "PBEsol": -2.11}], "agreement": {"margin": 0.1, "all methods": {"on_each_member's_sign": {"agree": 3, "disagree": 0}, "on_each_pair's_order": {"agree": 3, "disagree": 0}}, "HSE06 against r²SCAN": {"on_each_member's_sign": {"agree": 3, "disagree": 0}, "on_each_pair's_order": {"agree": 3, "disagree": 0}, "mean_difference": 0.0, "mean_absolute_difference_as_percent_of_the_mean_size": 0.5, "mean_absolute_difference_in_changes_between_members_as_percent_of_their_mean_size": 1.2}, "PBEsol against r²SCAN": {"on_each_member's_sign": {"agree": 3, "disagree": 0}, "on_each_pair's_order": {"agree": 3, "disagree": 0}, "mean_difference": -0.0467, "mean_absolute_difference_as_percent_of_the_mean_size": 3.5, "mean_absolute_difference_in_changes_between_members_as_percent_of_their_mean_size": 2.5}}}, {"quantity": "shift from the substrate's own line, of a surface atom that the species has changed, in eV", "methods_and_checks": ["Plane-wave PAW DFT in VASP 6.6.1, as the difference of total energies with and without a core hole, corrected on a surface for the hole's periodic images. Each functional takes the same structure, which r²SCAN+rVV10 in our DFT code relaxed, mostly from a learned potential's proposal. Each element's binding energies are tied to one measured line, so the functionals' agreement on their size shows little, and it's their changes between members that test them. The runs have a frozen core, and on our test molecules r²SCAN's 2p shifts of Al, Si, P and S were on average 6 to 7% larger than all-electron PySCF's, by up to 0.6 eV, and some metals' were off by as large a share or more. A small shift whose initial- and final-state parts nearly cancel can be off by a larger one. A member with unlike atoms of an element gives the sort that its note names. Unless the quantity names an element, that atom can be of another element from one member to the next, as the one that binds comes first. Outside metals each face has its own zero, its vacuum level, so a change of binding energy between faces includes that of their potentials, and spectra wouldn't show it as it stands. Members can differ in their site and coverage, and their own records have the known errors."], "members": [{"member": "amorphous Al₂O₃ with 7.2 OH per nm²", "note": "1s of surface O bonded to H and Al, and to In of the species; its sort is unchecked against measurements", "r²SCAN": 0.89, "HSE06": 0.88, "PBEsol": 0.82}, {"member": "amorphous SiO₂ with 4.1 OH per nm²", "note": "1s of surface O bonded to H and Si, and to In of the species; its sort is unchecked against measurements", "r²SCAN": 0.6, "HSE06": 0.62, "PBEsol": 0.53}, {"member": "amorphous HfO₂ with 6.7 OH per nm²", "note": "1s of surface O bonded to 3 Hf, and to In of the species; its sort is unchecked against measurements", "r²SCAN": 0.03, "HSE06": 0.03, "PBEsol": 0.0}], "agreement": {"margin": 0.1, "all methods": {"on_each_member's_sign": {"agree": 2, "disagree": 0, "too_close_to_tell": 1}, "on_each_pair's_order": {"agree": 3, "disagree": 0}}, "HSE06 against r²SCAN": {"on_each_member's_sign": {"agree": 2, "disagree": 0, "too_close_to_tell": 1}, "on_each_pair's_order": {"agree": 3, "disagree": 0}, "mean_difference": 0.00333, "mean_absolute_difference_as_percent_of_the_mean_size": 2.0, "mean_absolute_difference_in_changes_between_members_as_percent_of_their_mean_size": 3.5}, "PBEsol against r²SCAN": {"on_each_member's_sign": {"agree": 2, "disagree": 0, "too_close_to_tell": 1}, "on_each_pair's_order": {"agree": 3, "disagree": 0}, "mean_difference": -0.0567, "mean_absolute_difference_as_percent_of_the_mean_size": 11.2, "mean_absolute_difference_in_changes_between_members_as_percent_of_their_mean_size": 4.7}}}]}